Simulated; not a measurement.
{"formula": "TeSe3O", "space_group": "P1", "property": "spontaneous polarisation and its reversal", "method": {"name": "r²SCAN+rVV10, with a search for a non-polar structure from which the Berry phase could be followed, at 0 K", "program": "The DFT code, with our own scripts for that search", "known_error": "The error of these figures isn't known, since our tests against measurement counted no such run."}, "notes": ["Of four far references that were found, DFT was given only the two that a learned potential, PET-OMat, chose after relaxing each itself. No value here is the potential's.", "References were sought only in the crystal's primitive cell. An antipolar order that needs a larger cell wasn't tried, and could lie far lower, even below the crystal.", "The search can miss a real ferroelectric, as in our tests it did NaNO₂, which reverses by turning its groups.", "The values leave out spin–orbit coupling.", "The remaining notes are on the crystal's structure and ground state.", "The gap in r²SCAN+rVV10 is typically 20 to 30% too narrow, by our tests.", "With spin–orbit coupling a gap in r²SCAN+rVV10 is usually too narrow, so it needn't be nearer the real one than the gap without."], "caution": "Some of these results are doubtful; see the notes after them.", "structure": {"cell": {"a": 4.292, "b": 6.213, "c": 9.954, "alpha": 101.27, "beta": 98.02, "gamma": 95.71}, "sites": [["Te", "1a", 0, 0, 0], ["Te", "1a", 0.3267, 0.5529, 0.8576], ["Se", "1a", 0.1193, 0.5622, 0.3597], ["Se", "1a", 0.2708, 0.9002, 0.7171], ["Se", "1a", 0.2645, 0.2219, 0.4055], ["Se", "1a", 0.4219, 0.3339, 0.0748], ["Se", "1a", 0.8498, 0.7148, 0.5411], ["Se", "1a", 0.8767, 0.9728, 0.251], ["O", "1a", 0.3326, 0.8015, 0.0154], ["O", "1a", 0.7718, 0.6078, 0.887]], "relaxed_in": "r²SCAN+rVV10", "starting_structure": "a calculated one from the Alexandria database"}, "values": {"spontaneous_polarisation_μC_per_cm2": null, "switching_barrier_upper_bound_meV_per_atom": null, "polar_well_depth_upper_bound_meV_per_atom": null, "ideal_switching_field_upper_bound_MV_per_cm": null}, "ground_state": {"method": "r²SCAN+rVV10", "program": "dft", "energy_above_hull_meV_per_atom": 111, "magnetic_order": "none"}, "notes_on_the_results": {"notes": ["Those differ slightly, which adds to the error of any difference between the runs, and can by itself fail a check.", "This run failed a check, so its figures are only in these notes, as calculated, and aren't given as values. The non-polar structure that was found is so distant that, without a firm path to it, it says little of the polar well.", "No polarisation or barrier is given. The reference is a non-polar structure halfway to the reversed crystal, but on the way to it the gap closes, or falls under 0.15 eV, in r²SCAN+rVV10 (whose gaps are usually too narrow). Each atom is taken straight to a nearby place of its kind in the reversed copy, so routes on which a group turns far, and most on which layers slide, aren't tried.", "Relaxed with its symmetry held, the reference has space group P-1, and came out 25.2 meV per atom above the crystal.", "With its own axes and origin, it has a = 4.621 Å, b = 6.137 Å, c = 9.621 Å, alpha = 93.12°, beta = 102.71° and gamma = 101.71°, with Te at 2i (0.087, 0.2865, 0.429), Se at 2i (0.0661, 0.4118, 0.9001), Se at 2i (0.2394, 0.1411, 0.0278), Se at 2i (0.2864, 0.1292, 0.6595) and O at 2i (0.2693, 0.6109, 0.5449).", "Another reference, in space group P-1, lies 55.6 meV per atom above the crystal. It gives no polarisation, since it has no gap, or one under 0.15 eV, in r²SCAN+rVV10 (whose gaps are usually too narrow).", "The search found only far references, which take a large shear, or a shift of over 1.2 Å for some atom or 0.56 Å as a root mean square. A real crystal may well not switch by so long a route."]}, "run_times": {"this_property": ["The learned potential PET-OMat, screening of polarisation-switching paths (10 atoms, 4 paths): 16 s on 4 vCPUs (Intel Xeon).", "r²SCAN+rVV10 relaxation, 6 runs (10 atoms): from 21 s (162 k-points, 2 steps) to 50 s (84 k-points, 12 steps) on 16 vCPUs (Intel Xeon), summing to 3.4 min.", "r²SCAN+rVV10 single point with band energies, 3 runs (10 atoms, 96 k-points): from 10 s (bands at 15 k-points) to 22 s (bands at 276 k-points) on 16 vCPUs (Intel Xeon), summing to 45 s.", "r²SCAN+rVV10 single point with Berry-phase polarisation, 5 runs (10 atoms, 216 k-points): 24 to 34 s each on 16 vCPUs (Intel Xeon), summing to 2.3 min.", "r²SCAN+rVV10 single point with Berry-phase polarisation (10 atoms, 216 k-points): 1.9 min on 16 vCPUs (Intel Xeon).", "r²SCAN+rVV10 single point with Berry-phase polarisation, stopped by an error, 3 runs (10 atoms, 216 k-points): 1.7 to 1.8 min each on 16 vCPUs (Intel Xeon), summing to 5.3 min.", "Together these used 3.7 vCPU-hours."]}}